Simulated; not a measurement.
{"formula": "NaGe", "space_group": "P2_1/c", "property": "orbital make-up of the electronic states", "method": {"name": "r²SCAN, with Löwdin's projections of the states", "program": "our DFT code", "known_error": "In our tests on 61 crystals, our DFT code and VASP agreed within 0.05 eV on a centre and 1 point on a share nine times in ten, but another choice of orbitals often changes a share by 10 to 60% of itself, and typically moves a centre by 0.1 eV, or by 0.3 for an early metal's d and 0.7 for a metal's p."}, "notes": ["Our DFT code projects the states on free atoms' orbitals, made orthogonal by Löwdin's method, and our own script averages over energy, so counts and shares are approximate.", "A shell's centre is the mean energy of the middle 80% of its filled states, over all its element's atoms, and its marks are the means around their 10% and 90% points. Its count includes its share of the bonds, so a formally empty shell has one too.", "Energies are from the valence-band top, and states are counted down to −17 eV. A shell may have gaps between its marks, so its centre is a mean and needn't be a level. Weight in a distant band can pull a mark far out, and the centre too.", "The shares of the highest filled and the lowest empty state are means over any states that are degenerate with them. Those within 0.3 eV can differ, since a flatter band nearby can outweigh that state.", "The rest of the states lies in shells that aren't named, such as most elements' outer s, or in no orbital, as between the atoms. At the lowest empty state it is so large that the named shells are a poor description. Most metals' empty p shells aren't projected on, so their neighbours' counts and shares take in part of that weight.", "The remaining notes are on the crystal's structure and ground state.", "The gap in r²SCAN is typically 20 to 30% too narrow, by our tests."], "structure": {"cell": {"a": 11.763, "b": 6.643, "c": 11.418, "beta": 115.79}, "sites": [["Na", "4e", 0.0931, 0.0697, 0.2332], ["Na", "4e", 0.1409, 0.6446, 0.0502], ["Na", "4e", 0.3955, 0.6874, 0.8969], ["Na", "4e", 0.394, 0.163, 0.7637], ["Ge", "4e", 0.1248, 0.1824, 0.9938], ["Ge", "4e", 0.1946, 0.516, 0.3463], ["Ge", "4e", 0.3261, 0.5329, 0.595], ["Ge", "4e", 0.3225, 0.2073, 0.4753]], "relaxed_in": "r²SCAN", "starting_structure": "a calculated one from the Materials Project"}, "values": {"filled_shells": {"Ge 4s": {"electrons_per_atom": 1.6, "centre_eV": -7.21, "lower_mark_eV": -11.3, "upper_mark_eV": -3.3}, "Ge 4p": {"electrons_per_atom": 3.0, "centre_eV": -1.83, "lower_mark_eV": -6.9, "upper_mark_eV": -0.4}}, "shares_within_0.3_eV_of_the_valence_band_top_percent": {"Ge 4p": 94, "Ge 4s": 2, "the rest": 4}, "shares_within_0.3_eV_of_the_conduction_band_bottom_percent": {"Ge 4p": 48, "Ge 4s": 17, "the rest": 35}, "shares_of_the_highest_filled_state_percent": {"Ge 4p": 96, "Ge 4s": 1, "the rest": 3}, "shares_of_the_lowest_empty_state_percent": {"Ge 4p": 29, "Ge 4s": 25, "the rest": 46}}, "ground_state": {"method": "r²SCAN", "program": "our DFT code", "energy_above_hull_meV_per_atom": 0, "magnetic_order": "none"}, "run_times": {"this_property": ["Our DFT code, r²SCAN single point with density of states (32 atoms, 36 k-points, 324-point k-mesh for the density of states): 2.7 min on 16 vCPUs (AMD EPYC)."]}}